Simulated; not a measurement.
{"formula": "KBaNpO4", "space_group": "I4mm", "property": "band gap", "method": {"name": "HSE06, without phonons or spin–orbit coupling", "program": "dft", "known_error": "We have no test on such magnets, and in our tests on four magnetic dioxides of actinides HSE06 missed the measured gap by 0.3 eV on average."}, "notes": ["The least direct gap is taken within one spin.", "HSE06's band edges were sought on its k-mesh, at points where the ground state's bands lie at or near their edges, and where its own levels pointed to a narrower gap. So a place that symmetry doesn't fix is usually taken from those bands, and is only rough.", "Spin–orbit coupling, which is left out, splits a partly filled f shell, and may change this gap markedly.", "Coordinates of k are in the reciprocal axes of the conventional cell.", "The remaining notes are on the crystal's structure and ground state.", "A partly filled 5f shell has several states in r²SCAN, and a calculation can end in one that is up to 0.1 eV per atom above the lowest, with another gap and another ranking of the magnetic orders.", "The ground state's moments on neptunium are the spins alone, without the orbital moments that spin–orbit coupling brings. The real moments on neptunium, and their order, may be quite different, or they may vanish.", "r²SCAN puts the filled 5f levels of neptunium too high and the empty ones too low, so the real gap may be much wider than r²SCAN's, as it was by 1.5 to 2 eV in our tests of three dioxides.", "r²SCAN can choose the wrong magnetic order, or give one to a crystal that really has none."], "caution": "The crystal's structure or ground state is in some doubt; see the notes after the results.", "structure": {"cell": {"a": 4.412, "c": 13.104}, "sites": [["K", "2a", 0, 0, 0], ["Ba", "2a", 0, 0, 0.2911], ["Np", "2a", 0, 0, 0.6425], ["O", "2a", 0, 0, 0.4897], ["O", "2a", 0, 0, 0.7974], ["O", "4b", 0, 0.5, 0.1539]], "relaxed_in": "r²SCAN", "starting_structure": "a calculated one from the Alexandria database"}, "values": {"band_gap_eV": 2.6, "gap_type": "indirect", "valence_top_at": "Γ", "conduction_bottom_at": "zone-boundary point k = (0.5, 0.5, 0)", "least_direct_gap_eV": 3.22, "least_direct_gap_at": "near k = (0.17, 0, 0.91)", "band_gap_with_spin_orbit_eV": null}, "ground_state": {"method": "r²SCAN", "program": "dft", "energy_above_hull_meV_per_atom": 0, "band_gap_eV": 0.62, "band_gap_with_spin_orbit_eV": 0.45, "magnetic_order": "ferromagnetic", "kind_of_order_is_decided_in_this_method": false}, "notes_on_the_results": {"notes": ["Both edges belong to the majority spin.", "HSE06 with spin–orbit coupling isn't set up here for magnets. The change that the coupling makes in r²SCAN would leave a gap of 2.43 eV, but what it does to this partly filled shell there needn't hold in HSE06.", "The remaining notes are on the crystal's structure and ground state.", "The magnetic order is undecided, since the lowest states are too close to rank with confidence.", "The gap depends on the order: in r²SCAN and on the same k-points, another state, with opposed spins and no net moment, has a gap that is 0.31 eV wider.", "A distortion to a lower symmetry strains the crystal by up to 0.4% and shifts atoms by up to 0.05 Å, which is averaged out in the structure that is given."]}, "run_times": {"this_property": ["HSE06 single point with band energies, 2 runs (7 atoms, 60 k-points, bands at 6 k-points, spin-polarised): 4.2 to 4.8 min each on 16 vCPUs (Intel Xeon).", "PBEsol+U single point, 3 runs (7 atoms, 30 k-points, spin-polarised): 16 to 47 s each on 4 vCPUs (Intel Xeon), summing to 1.8 min.", "PBEsol+U search for the lowest filling of the orbitals (7 atoms, 30 k-points, spin-polarised, light settings): 1.9 min on 4 vCPUs (Intel Xeon).", "Together these used 2.7 vCPU-hours."]}}